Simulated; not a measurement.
{"formula": "ScPdIn", "space_group": "P-62m", "property": "Bader charges", "method": {"name": "r²SCAN, with Bader's analysis of the density", "program": "our DFT code", "known_error": "In our tests on over 100 crystals, our DFT code's and VASP's mean charges of an element differed by 0.01 e in the median, and by about 0.3 e at most, in perchlorates, where our DFT code's match a calculation with all the electrons."}, "notes": ["Sites are numbered by element in the order of the structure's list, and are given only where an element's atoms differ by 0.05 e or more.", "A Bader charge is not an oxidation state: in a salt it's usually smaller, and in an alloy it also counts how the atoms share the space.", "Our own script averages the atoms' charges, and gives any maximum of the density on a bond between two like atoms of a non-metal or metalloid to those atoms.", "Electrons between the atoms, as in an electride, count as an atom's unless the density has a maximum there."], "caution": "The crystal's structure or ground state is in some doubt; see the notes after the results.", "values": {"mean_charges_e": {"Sc": 1.58, "Pd": -1.38, "In": -0.2}, "charges_of_unlike_sites_e": {"Pd1": -1.13, "Pd2": -1.5}, "mean_basin_volumes_Å3": {"Sc": 11.8, "Pd": 24.0, "In": 22.3}}, "structure": {"cell": {"a": 7.644, "c": 3.443}, "sites": [["Sc", "3f", 0.3978, 0, 0], ["Pd", "1a", 0, 0, 0], ["Pd", "2d", "1/3", "2/3", 0.5], ["In", "3g", 0.7254, 0, 0.5]], "relaxed_in": "r²SCAN", "starting_structure": "a calculated one from the Alexandria database"}, "ground_state": {"method": "r²SCAN", "program": "our DFT code", "energy_above_hull_meV_per_atom": 0, "magnetic_order": "none"}, "notes_on_the_results": {"notes": ["The remaining notes are on the crystal's structure and ground state.", "Learned potentials relaxed some other structures of this formula and put them higher, and DFT didn't calculate them, so one may still be lower."]}, "run_times": {"this_property": ["Our DFT code, r²SCAN single point with Bader charges (9 atoms, 735 k-points): 36 s on 4 vCPUs (AMD EPYC)."]}}